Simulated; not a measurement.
{"formula": "Hg2InSe", "space_group": "C2/m", "property": "plasma frequency and Fermi velocity", "method": {"name": "r²SCAN+rVV10", "program": "The DFT code and BoltzTraP2 26.3.1", "known_error": "In our tests on 28 metals, its plasma frequencies missed the measured ones by 13% in the median and were mostly too high, most of all in the magnets Fe and FeSn, at 1.7 and 2.6 times the measured."}, "caution": "Some of these results are doubtful; see the notes after them.", "structure": {"cell": {"a": 16.081, "b": 3.982, "c": 7.444, "beta": 107.2}, "sites": [["Hg", "2a", 0, 0, 0], ["Hg", "2c", 0, 0, 0.5], ["Hg", "4i", 0.3925, 0, 0.19], ["In", "4i", 0.1504, 0, 0.4045], ["Se", "4i", 0.2827, 0, 0.7455]], "relaxed_in": "r²SCAN+rVV10", "starting_structure": "a calculated one from the Alexandria database"}, "values": {"plasma_frequency_eV": null, "rms_fermi_velocity_1e5_m_per_s": null, "resistivity_times_mean_free_path_1e-16_ohm_m2": null}, "ground_state": {"method": "r²SCAN+rVV10", "program": "dft", "energy_above_hull_meV_per_atom": 67, "magnetic_order": "none"}, "notes_on_the_results": {"notes": ["BoltzTraP2 interpolated the bands from 5538 irreducible k-points. The sums over the Fermi surface are at 300 K, without spin–orbit coupling. The plasma frequency is Drude's, unscreened. All electrons are taken to have one mean free path λ, which isn't calculated. Correlations that make electrons heavier are left out. The figures below failed a check, so they are only a guide, and aren't given as values.", "The plasma frequency is 0.34 eV along c, 0.28 along b and 0.28 normal to the bc plane, with a root mean square of 0.30. The root-mean-square velocity is 2.76 × 10⁵ m/s. On their own k-mesh, these sums have 0.013 states per eV and atom at the Fermi level.", "The resistivity times λ is 1300 × 10⁻¹⁶ Ω m² at 3° from c, 1700 along b and 2200 at 3° from the normal to the bc plane, with a harmonic mean of 1600. A product of over 999 isn't given as a value, since it is only rough, and the k-mesh's noise can make it far too low.", "With under 0.02 states per eV and atom at the Fermi level the sums are unsure, since the k-meshes may miss or misjudge such small pockets of carriers. The valence and conduction bands overlap by next to nothing, if at all, so the number of carriers depends strongly on the temperature.", "The remaining notes are on the crystal's structure and ground state.", "The ground state's bands, in r²SCAN+rVV10, touch or overlap only slightly, and that functional can close a real gap."]}, "run_times": {"this_property": ["r²SCAN+rVV10 single point with band energies, 10 runs (8 atoms, 120 k-points): from 5 s (bands at 112 k-points) to 78 s (bands at 2,769 k-points) on 16 vCPUs, summing to 5.5 min.", "BoltzTraP2, band interpolation and Boltzmann transport, 4 runs (8 atoms, 3 bands): from 3 s (262 irreducible k-points) to 21 s (2,018 irreducible k-points) on 4 vCPUs (AMD EPYC), summing to 33 s.", "BoltzTraP2, band interpolation and Boltzmann transport (8 atoms, 3 bands, 5,538 irreducible k-points): 79 s on 32 vCPUs (AMD EPYC).", "Together these used 2.2 vCPU-hours."]}}